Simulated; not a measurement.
{"fragment": "SiCl3N(C(CH3)(NCH3))(CH3)", "formula": "SiC4H9N2Cl3", "face": "CsCl-type RuSi(110)", "about": "Part of a network of reactions for the thermal atomic layer deposition of RuSi on itself. The slab was cut from the crystal at rev-vdW-DF2's lattice (a = 2.931 Å), and is 6.3 Å thick, with its lowest 50% of atoms held and Ru and Si outermost. In rev-vdW-DF2 it had the lowest surface energy of 8 endings of 5 low-index faces that aren't polar, each in its smallest cell, at chemical potentials midway between those of the film's equilibria with its two neighbouring solids. In rev-vdW-DF2's tests of this slab with Cl, CO and an adatom, a finer k-mesh than the energies' moved an energy of adsorption by up to 0.03 eV (1.5%), a wider cell (where the site was the same) by 0.02 eV (1.1%), and more held layers by 0.04 eV (2.2%), where the percentages are of those energies' mean size. The film is taken to be this form of the crystal, though it may grow in another, or be amorphous.", "method": "Plane-wave PAW DFT. rev-vdW-DF2 made the structures and vibrations, from starts that learned potentials proposed, and r²SCAN+rVV10, optB88-vdW and RPBE are single points on those structures. optB88-vdW is close kin to rev-vdW-DF2, so their agreement shows little, and RPBE has no dispersion, so it binds large fragments too weakly. A star marks what is adsorbed. Each fragment is alone in its cell on a clean face, where a film that grows is crowded and rough. Energies are electronic, with no zero-point energy unless they say so. The slab is Ru56Si56, with its lowest 56 atoms held, in a cell of 1.70 nm² by 25 Å, with a dipole correction. Its k-mesh is 2×2 shifted for structures and 3×3 for energies, which are extrapolated from a Gaussian smearing of 0.2 eV. Each energy had a search for lower electronic states. rev-vdW-DF2's also tested for a magnet, and the other methods have spin only where it found one. Free molecules and solids were relaxed in rev-vdW-DF2 too, in cells and meshes of their own, and each method has one cutoff for them and the slab. Atoms count as bonded within 1.22 times the sum of their covalent radii plus 0.1 Å, and hollows of different stacking aren't told apart. Wavenumbers are with the slab held still, so by the reduced mass the stretch of a bond to one of its atoms is too low, by up to about half where that atom is much the lighter.", "search": "The learned potential PET-MAD relaxed 112 starts, which were made by bringing the free molecule down onto the face, so a form that lies behind a barrier isn't among them. It then tried 96 changes to the lowest. Another learned potential relaxed 144 more starts. DFT relaxed 4 of the proposed structures.", "known_errors": ["Against 9 binding energies of H, O and small molecules on Ru, Rh and Ir, derived from measurements, the mean absolute error was 0.33 eV (29% of the mean size) in rev-vdW-DF2, 0.49 (43%) in r²SCAN+rVV10, 0.33 (29%) in optB88-vdW and 0.29 (25%) in RPBE. In rev-vdW-DF2, all of them were too strong. RPBE's error is mostly that of NH₃ and two alkanes, which it binds too weakly or not at all. In rev-vdW-DF2, 7 differences between them of over 0.2 eV (0.61 on average) were 25% off, and 100% had the right sign. So rev-vdW-DF2 missed our pass mark (0.2 eV and 25%, with differences under 50% off and 85% right in sign). Trends between faces are barely tested. No measured case had a halogen, a precursor or a large ligand, or was on Mo or a compound.", "A random 75 early fragments were searched again, about three times as hard and from another seed. In rev-vdW-DF2 that found a state over 0.1 eV lower (3% of a mean formation energy) in 6 of them, by at most 0.8 eV. The larger ones among them had had about 50 to 65 starts on PET-MAD, where later ones have 112."], "adsorption_energy_eV": {"reaction": "SiCl3N(C(CH3)(NCH3))(CH3)(g) → SiCl3N(C(CH3)(NCH3))(CH3)*", "rev-vdW-DF2": -0.62, "r²SCAN+rVV10": -0.81, "optB88-vdW": -0.73, "RPBE": 0.73, "range": "1.54 eV, 213% of their mean size (0.19 eV without RPBE)", "signs": "differ, but only by RPBE's"}, "formation_energy_eV": {"reaction": "4 CH4(g) + 2 NH3(g) + SiH4(g) + 3 HCl(g) → SiCl3N(C(CH3)(NCH3))(CH3)* + 10 H2(g)", "rev-vdW-DF2": 0.84, "r²SCAN+rVV10": 1.12, "optB88-vdW": 0.58, "RPBE": 3.67, "range": "3.09 eV, 199% of their mean size (0.54 eV without RPBE)", "signs": "agree"}, "desorption": {"about": "Whole, by detailed balance with an ideal gas, assuming that every collision sticks with no barrier, on 15 sites a nm². It may react sooner. The adsorbate's atoms vibrate harmonically on a rigid slab, with imaginary modes and those under 50 cm⁻¹ raised to that, which understates the entropy of what is loosely bound.", "°C": [200, 300, 400], "rev-vdW-DF2_zero_point_change_on_adsorbing_eV": 0.02, "free_energy_of_adsorption_at_10_Pa_eV": {"r²SCAN+rVV10": [0.7, 1.01, 1.31]}, "log10_rate_constant_per_s": {"r²SCAN+rVV10": [11.2, 12.5, 13.5]}, "unbound_at_this_structure_or_too_weakly_bound_for_a_rate_in": ["rev-vdW-DF2", "optB88-vdW", "RPBE"]}, "in_rev-vdW-DF2": {"bonded": "N to 1 Ru", "bonds_to_the_slab_Å": {"N5–Ru(s)": [2.25]}, "own_bonds_Å": {"C1–N5": 1.47, "N5–C6": 1.3, "C6–C7": 1.49, "C6–N11": 1.42, "N11–C12": 1.48, "N11–Si16": 1.73, "Si16–Cl17": 2.03, "Si16–Cl18": 2.05, "Si16–Cl19": 2.05}, "bader_charge_e": 0.03, "bader_charges_e": {"C1": 0.28, "N5": -1.09, "C6": 0.98, "C7": 0.0, "N11": -1.45, "C12": 0.32, "Si16": 2.92, "Cl17": -0.74, "Cl18": -0.73, "Cl19": -0.73}, "work_function_eV": {"clean": 5.13, "with_it": 4.24}, "d_band_centre_of_the_bonded_atoms_when_clean_eV": -1.32, "largest_move_of_a_slab_atom_Å": 0.2, "wavenumbers_cm-1": "15 21 23 47 50 83 97 106 133 153 161 171 176 190 198 237 246 267 317 329 382 434 460 567 580 593 614 656 883 941 999 1026 1049 1072 1098 1118 1156 1250 1333 1365 1387 1402 1412 1418 1419 1444 1456 1561 2837 2892 2937 2949 2964 3005 3011 3021 3026", "poses_and_their_eV_above_it_on_the_structures_mesh": [["N to 1 Ru", 0.0], ["N to 1 Ru", 0.02]], "structure_Å": "C1 0.00 0.00 2.76; H2 0.28 -0.27 3.79; H3 -0.27 1.07 2.74; H4 0.87 -0.14 2.10; N5 -1.11 -0.83 2.27; C6 -1.95 -1.26 3.17; C7 -3.08 -2.19 2.88; H8 -2.88 -2.82 1.99; H9 -3.27 -2.87 3.72; H10 -4.00 -1.61 2.71; N11 -1.87 -0.83 4.52; C12 -1.79 -1.89 5.55; H13 -2.77 -2.30 5.83; H14 -1.32 -1.47 6.46; H15 -1.14 -2.70 5.19; Si16 -2.31 0.75 5.04; Cl17 -2.96 1.83 3.45; Cl18 -3.80 0.59 6.44; Cl19 -0.74 1.70 5.96; Ru(s) -1.20 -1.00 0.03"}, "run_times": ["a search for a fragment's poses with the learned potential PET-MAD (131 atoms): 1,170 s on 16 vCPUs (AMD EPYC).", "relaxations with a learned potential, and not DFT (131 atoms): 22 s on one shared H100.", "rev-vdW-DF2 relaxation of a slab, 6 runs (112 to 131 atoms): 51 to 1,415 s each on 16 vCPUs (AMD EPYC, Intel Xeon).", "rev-vdW-DF2 single point on a slab, with a search for lower electronic states, 3 runs (112 to 131 atoms): 32 to 601 s each on 16 vCPUs (AMD EPYC, Intel Xeon).", "r²SCAN+rVV10 single point on a slab, with a search for lower electronic states, 2 runs (112 to 131 atoms): 232 to 266 s each on 16 vCPUs (AMD EPYC).", "optB88-vdW single point on a slab, with a search for lower electronic states, 2 runs (112 to 131 atoms): 64 to 88 s each on 16 vCPUs (AMD EPYC).", "RPBE single point on a slab, with a search for lower electronic states, 2 runs (112 to 131 atoms): 51 to 93 s each on 16 vCPUs (AMD EPYC, Intel Xeon).", "rev-vdW-DF2 force constants of an adsorbate by finite differences in the DFT code, 4 runs (131 atoms): 758 to 1,810 s each on 16 vCPUs (AMD EPYC, Intel Xeon)."]}